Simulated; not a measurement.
{"formula": "Hf2FeRh", "space_group": "Fm-3m", "property": "relaxed structure and formation energy", "method": {"name": "r²SCAN", "program": "dft", "known_error": "On magnetic metals in our tests, it missed measured formation enthalpies by 0.08 eV per atom and volumes by 2% on average. Its competing phases and elements may have used any of our builds. Put on one zero, their energies agreed within 0.13 meV per atom in nine of ten, but about one magnetic run in fifty ended in another state."}, "notes": ["A learned potential took the relaxation's first steps, and DFT finished it. No distortion of lower symmetry was looked for, except any that an order of spins or orbitals brings, so the crystal may be unstable against one.", "The values with spin–orbit coupling rest on a further run, with no atom moved and the spins started along c. All the others leave it out.", "The hull is built from a list of measured and predicted phases of these elements, in the same method. Most of those were relaxed by a learned potential and then loosely by DFT, which in a few left the potential's cell as it was.", "In our tests the cohesive energies of 22 transition metals missed by 0.4 eV per atom on average, and a compound carries its elements' errors in proportion.", "The states at the Fermi level are averaged over about 0.1 eV.", "The formation energy is relative to hcp Hf, ferromagnetic bcc Fe and fcc Rh.", "The relaxed crystal is itself among the listed phases, one from the Materials Project.", "r²SCAN puts the magnetic metals Cr, Fe and Co too low in energy beside many of their compounds, so one that has been made can seem unstable, most of all where that element is among its competing phases. In our tests, the formation energies of CoSb, Co₂P, Zr₂Co, HfCo₂, FeGe, FeSi and Cr₃Si lay about 0.1 to 0.2 eV per atom above measured ones, but those of Pt's alloys with Cr or Fe (CrPt₃, FePt, FePt₃ and Fe₃Pt) lay about as far below.", "r²SCAN can give a metal moments that are too large, or that the real one lacks, and can choose the wrong order."], "caution": "Some of these results are doubtful; see the notes after them.", "structure": {"cell": {"a": 6.424}, "sites": [["Hf", "8c", 0.25, 0.25, 0.25], ["Fe", "4a", 0, 0, 0], ["Rh", "4b", 0.5, 0.5, 0.5]], "relaxed_in": "r²SCAN", "before_relaxation": {"source": "a calculated one from the Materials Project", "space_group": "Fm-3m", "cell": {"a": 6.414}, "sites": [["Hf", "8c", 0.25, 0.25, 0.25], ["Fe", "4a", 0, 0, 0], ["Rh", "4b", 0.5, 0.5, 0.5]]}}, "values": {"formation_energy_eV_per_atom": -0.528, "energy_above_hull_meV_per_atom": 44, "cohesive_energy_eV_per_atom": 6.24, "band_gap_eV": 0.0, "states_at_fermi_level_per_eV_per_atom": 0.46, "unenhanced_sommerfeld_coefficient_mJ_per_K2_per_mol_of_atoms": 1.08, "density_g_per_cm3": 12.92, "volume_Å3_per_atom": 16.57, "magnetic_order": "antiferromagnetic", "kind_of_order_is_decided_in_this_method": false, "net_moment_μB_per_formula_unit": 0.0, "formation_energy_with_spin_orbit_eV_per_atom": -0.538, "band_gap_with_spin_orbit_eV": 0.0, "states_at_fermi_level_with_spin_orbit_per_eV_per_atom": 0.46, "dimensions_of_bonding": 3, "is_polar": false, "nearest_neighbours_Å": {"Hf–Fe": 2.78, "Hf–Rh": 2.78}, "neighbours": {"Hf": "4 Rh at 2.78 Å, 4 Fe at 2.78 Å and 6 Hf at 3.21 Å", "Fe": "8 Hf at 2.78 Å and 6 Rh at 3.21 Å", "Rh": "8 Hf at 2.78 Å and 6 Fe at 3.21 Å"}, "lowest_mixture_of_other_formulas": [{"formula": "HfFe2", "space_group": "Fd-3m", "share_of_atoms": 0.375, "formation_energy_eV_per_atom": -0.256, "structure_is_from": "the Materials Project"}, {"formula": "Hf2Rh", "space_group": "Fd-3m", "share_of_atoms": 0.375, "formation_energy_eV_per_atom": -0.639, "structure_is_from": "the Materials Project"}, {"formula": "HfRh", "space_group": "Cmcm", "share_of_atoms": 0.25, "formation_energy_eV_per_atom": -0.946, "structure_is_by_analogy": true}], "energy_above_that_mixture_meV_per_atom": 44}, "notes_on_the_results": {"notes": ["Another structure of this formula, one from Alexandria in space group P4/mmm, lies 29 meV per atom below the crystal. That structure has a formation energy of −0.557 eV per atom and 16.5 Å³ per atom, and is listed with 4 atoms in its primitive cell. On its own mesh of k-points, that structure's gap is zero in r²SCAN.", "The magnetic order is undecided, since the lowest states are too close to rank with confidence.", "In its magnetic order, a distortion strains the crystal by up to 0.2%, which is averaged out in the structure that is given."]}, "run_times": {"relaxation_and_ground_state": ["The learned potential PET-OMat, first guess at the structure, which DFT may not use (4 atoms): 11 s on 4 vCPUs (AMD EPYC).", "r²SCAN single point, 9 runs: from 5 s (4 atoms, 5×5×5 k-mesh, spin-polarised) to 27 s (8 atoms, 432 k-points, spin-polarised, light settings) on 4 vCPUs (AMD EPYC), summing to 2.2 min.", "r²SCAN single point, 3 runs (spin-polarised): from 19 s (16 atoms, 216 k-points, light settings) to 25 s (8 atoms, 1,728 k-points) on 16 vCPUs (AMD EPYC), summing to 64 s.", "r²SCAN relaxation (4 atoms, 8×8×8 k-mesh, spin-polarised, 4 steps): 13 s on 4 vCPUs (AMD EPYC).", "r²SCAN relaxation, 3 runs (spin-polarised, 4 steps): from 12 s (4 atoms, 3,456 k-points) to 42 s (8 atoms, 1,728 k-points) on 16 vCPUs (AMD EPYC), summing to 71 s.", "r²SCAN single point, 2 runs (4 atoms, spin-polarised, light settings): 12 s (9×9×9 k-mesh) and 12 s (864 k-points) on 4 vCPUs (AMD EPYC).", "r²SCAN single point with band energies (8 atoms, 1,728 k-points, bands at 160 k-points, spin-polarised): 38 s on 16 vCPUs (AMD EPYC).", "r²SCAN single point with density of states (8 atoms, 245 k-points, 1,960-point k-mesh for the density of states, spin-polarised): 15 s on 16 vCPUs (AMD EPYC).", "r²SCAN+SOC single point with density of states (8 atoms, 245 k-points, 1,960-point k-mesh for the density of states): 46 s on 16 vCPUs (AMD EPYC).", "Together these used 75 vCPU-minutes."]}}